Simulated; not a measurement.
{"reaction": "[BeBr2]2 → 2 BeBr2", "what": "Splitting the dimer of beryllium dibromide, in the gas", "about": "Each species is calculated as one uncharged molecule in vacuum, in its lowest form found, whatever its form in a real solid, liquid or vapour. Molecules are chosen to fill series, and some have never been made.", "series": ["Splitting the dimer of MBr2, in the gas", "Splitting the dimer of BeZ2, in the gas"], "method": {"program": "The DFT code, in Gaussian basis sets, with all electrons and scalar relativity (X2C).", "structures": "Shapes, conformers and spins were searched with the learned potential OrbMol-v2. The lowest few of each spin were then relaxed in PBE0-D3(BJ), which also gave the harmonic vibrations. That used x2c-TZVPPall on C and H, and the energies' basis on other atoms.", "energies": "Single points on those structures, each with a search for lower electronic states, in x2c-TZVPPall (quadruple zeta from K on) with added diffuse functions, and with no counterpoise correction. Open shells are unrestricted, and so is a singlet where that lowers it. Each species has the spin that is lowest in ωB97M-V, which is the main method. ωB97M(2) is a double hybrid.", "CCSD(T)": "On restricted Hartree–Fock orbitals, in x2c-TZVPPall, plus MP2's change on going to x2c-QZVPPall with added diffuse functions. Hf to Hg instead have cc-pwCVTZ-PP and cc-pwCVQZ-PP, with core potentials. The valence is correlated, with any shells just under it, and the rest is frozen. It isn't extrapolated to a complete basis.", "thermal_terms": "An ideal gas at 1 bar, of rigid rotors with PBE0-D3(BJ)'s unscaled harmonic vibrations. The entropy of modes under about 100 cm⁻¹ is damped by Grimme's formula. Only one conformer counts, so entropies and free energies of floppy molecules are rough. All the methods share these terms, and the spin–orbit shift.", "charges_and_bond_orders": "Intrinsic charges and spin populations come from the DFT code's own form of intrinsic atomic orbitals, and bond orders are Wiberg–Mayer indices in similar orbitals.", "spin_orbit_coupling": "Only degenerate radicals' first-order lowering is counted, from their PBE0 orbitals, or for a free atom from the DFT code's built-in PBE atom."}, "check_against_measurements": "This reaction counts as unchecked, as the check had too few cases like it. On 20 measured enthalpies of splitting dimers (halides of Li, Na, K, Al, Ga, In, Sn and Fe, and Al2Me6), ωB97M-V is off by a mean of 5 kJ/mol (3.1%), and passes the marks that were set beforehand.", "check_of_the_search": "Of 139 random reactions that were searched again, with 2.5 times the effort and other random starts, 0 of 263 species and 2 of 32 saddles came out over 4 kJ/mol lower. The largest fall in a barrier was 41 kJ/mol (13%). The reaction enthalpies moved by a mean of 0.1 kJ/mol (0.04%). That leaves out 1 whose repeat hadn't ended.", "products_less_reactants": {"enthalpy_at_298_K_kJ_per_mol": {"ωB97M-V": 98.0, "PBE0-D3(BJ)": 110.1, "r²SCAN-D4": 98.8, "ωB97M(2)": 97.2, "CCSD(T)": 97.7}, "agreement": "The 5 values agree on its sign. They span 13 kJ/mol, or 13% of ωB97M-V's.", "its_parts_kJ_per_mol": {"ωB97M-V electronic energy": 100.3, "spin–orbit shift": 0.0, "PBE0-D3(BJ) zero-point energy": -3.1, "heating to 298 K": 0.8}, "PBE0-D3(BJ)_entropy_at_298_K_J_per_mol_K": 145, "ωB97M-V_Gibbs_energy_at_1_bar_kJ_per_mol": {"298 K": 55, "500 K": 23, "700 K": -8}, "D3(BJ)_dispersion's_part_of_PBE0's_value_kJ_per_mol": 15.0}, "ceilings_on_the_rate": {"method": "A rough ceiling, as no path was searched: the equilibrium constant, times the rate at which the two products would rejoin if every collision of hard spheres 5 Å across did so, and at most kT/h. A barrier to rejoining, a change of spin or the need to line up makes the real rate lower, perhaps by powers of ten. It's the forward rate alone, in the high-pressure limit, so a small molecule at a reactor's pressure can be far slower, and a surface far faster. The rates aren't checked against measurements, and an error of 10 kJ/mol changes one 8-fold at 300 °C. The methods share their entropies, whose error can be tenfold too, and isn't in the spread.", "200 °C": {"log10_of_the_rate_per_s": {"ωB97M-V": 6.3, "PBE0-D3(BJ)": 5.0, "r²SCAN-D4": 6.2, "ωB97M(2)": 6.4, "CCSD(T)": 6.3}, "spread_across_methods_in_powers_of_ten": 1.4, "in_ωB97M-V": {"set_by": "the products' parting", "ΔH_kJ_per_mol": 97, "log10_of_the_prefactor_of_exp(−ΔH/RT)_per_s": 17.0}}, "300 °C": {"log10_of_the_rate_per_s": {"ωB97M-V": 8.2, "PBE0-D3(BJ)": 7.1, "r²SCAN-D4": 8.1, "ωB97M(2)": 8.3, "CCSD(T)": 8.2}, "spread_across_methods_in_powers_of_ten": 1.2, "in_ωB97M-V": {"set_by": "the products' parting", "ΔH_kJ_per_mol": 96, "log10_of_the_prefactor_of_exp(−ΔH/RT)_per_s": 17.0}}, "400 °C": {"log10_of_the_rate_per_s": {"ωB97M-V": 9.6, "PBE0-D3(BJ)": 8.6, "r²SCAN-D4": 9.5, "ωB97M(2)": 9.6, "CCSD(T)": 9.6}, "spread_across_methods_in_powers_of_ten": 1.0, "in_ωB97M-V": {"set_by": "the products' parting", "ΔH_kJ_per_mol": 95, "log10_of_the_prefactor_of_exp(−ΔH/RT)_per_s": 16.9}}}, "species": [{"species": "[BeBr2]2", "name": "beryllium dibromide dimer", "formula": "Be2Br4", "spin": "singlet", "starts_relaxed": {"by the learned potential": 56, "by DFT, until clearly higher": 3}, "in_PBE0-D3(BJ)": {"bonds_to_the_centre": [{"ligand": "Br", "count": 2, "distances_Å": {"Be–Br": 1.976}, "bond_order": 0.55, "relaxed_force_constant_N_per_m": 234, "ligand's_intrinsic_charge_e": -0.75}, {"ligand": "Br", "count": 2, "binds": "bridging", "distances_Å": {"Be–Br": [2.146, 2.148]}, "sum_of_those_bonds'_orders": 0.68, "ligand's_intrinsic_charge_e": -0.67}], "angles_degrees": {"Br–Be–Br": [103, 129]}, "distance_between_the_centres_Å": 2.681, "bond_order_between_the_centres": 0.0, "centre's_charge_e": {"intrinsic": 1.43, "Bader": 1.67}, "dipole_moment_D": 0.0, "highest_filled_level_eV": -8.31, "orbital_gap_eV": 7.41, "zero_point_energy_kJ_per_mol": 22.9, "entropy_at_298_K_J_per_mol_K": 405, "strongest_harmonic_infrared_bands_[cm⁻¹,km/mol]": [[186, 2], [273, 20], [586, 208], [767, 711]], "atoms_Å": "Be 0.000 0.000 0.000; Br 0.265 -1.361 1.408; Br 1.188 1.733 -0.434; Be -0.366 1.843 -1.913; Br -0.631 3.204 -3.321; Br -1.550 0.106 -1.482"}}, {"species": "BeBr2", "name": "beryllium dibromide", "formula": "BeBr2", "spin": "singlet", "starts_relaxed": {"by the learned potential": 8, "by DFT, until clearly higher": 3}, "in_PBE0-D3(BJ)": {"bonds_to_the_centre": [{"ligand": "Br", "count": 2, "distances_Å": {"Be–Br": 1.945}, "bond_order": 0.58, "relaxed_force_constant_N_per_m": 261, "ligand's_intrinsic_charge_e": -0.73}], "angles_degrees": {"Br–Be–Br": [180]}, "centre's_charge_e": {"intrinsic": 1.45, "Bader": 1.68}, "dipole_moment_D": 0.0, "highest_filled_level_eV": -8.83, "orbital_gap_eV": 8.04, "zero_point_energy_kJ_per_mol": 9.9, "entropy_at_298_K_J_per_mol_K": 275, "strongest_harmonic_infrared_bands_[cm⁻¹,km/mol]": [[204, 47], [1006, 391]], "atoms_Å": "Be 0.000 0.000 0.000; Br 1.802 -0.207 0.704; Br -1.802 0.207 -0.703"}}], "notes_on_the_results": {"remarks": ["The dimer is bridged by 2 Br."]}, "run_times": ["search over shapes, conformers and spins, with the learned potential OrbMol-v2, 2 runs (3 to 6 atoms): 10 to 34 s each on 4 vCPUs (Intel Xeon).", "PBE0-D3(BJ) relaxations and vibrations, in the DFT code, 2 runs (3 to 6 atoms): 80 to 604 s each on 4 vCPUs (AMD EPYC).", "single points in four functionals, with PBE0's charges and bond orders, in the DFT code, 2 runs (3 to 6 atoms): 38 to 114 s each on 4 vCPUs (AMD EPYC).", "CCSD(T) in a triple-zeta basis, and MP2 in a quadruple-zeta one, in the DFT code (6 atoms): 65 s on 16 vCPUs (AMD EPYC).", "CCSD(T) in a triple-zeta basis, and MP2 in a quadruple-zeta one, in the DFT code (3 atoms): 11 s on 8 vCPUs (AMD EPYC)."]}